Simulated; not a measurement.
{"formula": "CuPd2O5", "space_group": "C2/c", "property": "magnetic ordering temperature, exchange couplings and magnons", "method": {"name": "r²SCAN+U (U = 3 eV on Cu) fit to collinear orders' energies, with a classical Monte Carlo", "program": "The DFT code and UppASD 6.0.2", "known_error": "Our tests had too few crystals with such spins to give its error."}, "notes": ["These values belong to the calculated collinear order, which may well not be the real one, and another order would have others.", "The couplings are from the energies of collinear orders, with the relaxed crystal held. 20 runs were made, in cells of up to 32 atoms. The k-meshes have 60 to 120 points.", "Without a U, this fit gave KCuF₃ five times its measured temperature, so with spins on Cu its temperatures may be far too high.", "The model leaves out anisotropy, which can hold a collinear order against a small gain.", "The Curie–Weiss temperature is much rougher than an ordering temperature, and can have the wrong sign where couplings compete.", "A coupling's neighbours are the number of such pairs that an atom of its first site has, on average.", "With the same couplings, quantum spins S would have mean-field and Curie–Weiss temperatures (S + 1)/S times as large as these classical ones.", "With a U the couplings and magnons may still be too strong. Classical spins order too low, which can hide that in the temperature.", "The remaining notes are on the crystal's structure and ground state.", "In our tests on ten oxides and oxychlorides of divalent Cu, the gap in r²SCAN with a U missed measured ones by 0.4 eV on average, and was from 1.0 too narrow to 0.4 too wide.", "r²SCAN+U can choose the wrong magnetic order, or give one to a crystal that really has none.", "Where Cu is beyond divalent, the gap and the moments can be false: r²SCAN with a U gave both to LaCuO₃, whose films are paramagnetic metals (Wang et al., arXiv:2504.07369, 2025)."], "caution": "The crystal's structure or ground state is in some doubt; see the notes after the results.", "values": {"curie_temperature_K": null, "mean_field_temperature_K": null, "curie_weiss_temperature_K": 19, "model_keeps_the_order": false, "magnon_bandwidth_meV": null, "mean_spins_with_what_they_induce_μB": {"Cu": 1.0}, "chief_couplings": [{"pair": "Cu–Cu", "distance_Å": 3.49, "neighbours": 2, "J_meV": 1.53}, {"pair": "Cu–Cu", "distance_Å": 5.06, "neighbours": 2, "J_meV": 0.35}, {"pair": "Cu–Cu", "distance_Å": 5.62, "neighbours": 4, "J_meV": -0.58}, {"pair": "Cu–Cu", "distance_Å": 5.86, "neighbours": 2, "J_meV": 0.74}, {"pair": "Cu–Cu", "distance_Å": 5.86, "neighbours": 2, "J_meV": 0.73}, {"pair": "Cu–Cu", "distance_Å": 6.15, "neighbours": 4, "J_meV": 0.16}, {"pair": "Cu–Cu", "distance_Å": 6.99, "neighbours": 2, "J_meV": 0.03}, {"pair": "Cu–Cu", "distance_Å": 7.3, "neighbours": 2, "J_meV": -0.06}]}, "structure": {"cell": {"a": 10.577, "b": 5.058, "c": 6.989, "beta": 113.88}, "sites": [["Cu", "4a", 0, 0, 0], ["Pd", "8f", 0.1865, 0.4967, 0.3806], ["O", "4e", 0, 0.3097, 0.25], ["O", "8f", 0.1303, 0.1556, 0.9354], ["O", "8f", 0.1884, 0.3097, 0.63]], "relaxed_in": "r²SCAN+U (U = 3 eV on Cu)", "starting_structure": "a calculated one from the Open Quantum Materials Database"}, "ground_state": {"method": "r²SCAN+U", "program": "dft", "energy_above_hull_meV_per_atom": 76, "magnetic_order": "ferromagnetic", "kind_of_order_is_decided_in_this_method": false}, "notes_on_the_results": {"notes": ["They are fitted to E = −Σ J e·e over pairs of unit vectors, so a positive J favours parallel spins. There are 9 couplings, out to 7.3 Å, which take in those of longer bonds. Of the couplings, 1 is too small to tell from none, and taken as none. The fit misses the energies by 0.02 meV per spin, where those energies span 6.6 meV per spin.", "All of one atom's couplings add up to: Cu +4.99 meV.", "Cooled in UppASD, the model ends in a spiral with a period of about 19 Å, 0.26 meV per spin below this order. That gain is 9.6% of the cooled state's energy. In that state the Cu–Cu pairs at 5.62 Å that are parallel in this order have a mean cosine of −0.02, and the Cu–Cu pairs at 5.86 Å that are parallel in this order have a mean cosine of +0.62.", "In a classical Monte Carlo (UppASD) the cooled state orders at 13 K, against 21 K in mean field. Since that state isn't the collinear order that was calculated, neither of its temperatures is given as a value.", "The remaining notes are on the crystal's structure and ground state.", "The magnetic order is undecided, since the lowest states are too close to rank with confidence."]}, "run_times": {"this_property": ["r²SCAN+U single point, 20 runs (spin-polarised): from 9 s (16 atoms, 120 k-points) to 58 s (32 atoms, 60 k-points) on 16 vCPUs (AMD EPYC), summing to 10 min.", "UppASD, classical Heisenberg Monte Carlo temperature scan with the model's ground state (2 spins and 20 couplings per cell, supercells of some thousands of spins): 25 s on 16 vCPUs (AMD EPYC).", "Together these used 2.8 vCPU-hours."]}}